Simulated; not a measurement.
{"series": "Binding of L, with a charge of −3, to give Cu(II) with 1 × L, at a net charge of −1", "what_changes": "the ligand L", "about": "These values are gathered from the members' own records, and the series may have further members that aren't given here. A pair of members is compared in the methods that have both. The methods disagree on it if two put it in opposite orders, each by more than any stated margin, and it's otherwise too close to tell if one is within that margin. Signs are counted likewise. A percentage is null where the mean size is within the margin. Agreement between methods doesn't show that they're right.", "quantities": [{"quantity": "log₁₀ K of binding, with 12 outer waters", "methods_and_checks": ["Single points in def2-TZVPD and SMD water, with any CCSD(T) in a local approximation (DLPNO) and near its basis limit, on B3LYP-D4's structures and vibrations of the lowest forms that a learned potential proposed, at 25 °C. Any CCSD(T) has ωB97M-V's outer waters. All methods share their arrangements, which scatter by about 6 kJ/mol a solute, so small differences between members may be chance. Against 553 binding constants that were measured, or follow from measured constants, ωB97M-V's values with 12 outer waters were 2.5 powers of ten off on average (50% of their mean size), with a mean error of +1.8. The other methods' average misses were: PBE0-D3(BJ) 3.3, r²SCAN-D4 2.9, CCSD(T) 2.5 (on 131). Between like-charged cases that differ only in the ion or the ligand, the 2741 changes were off by 67% of their measured mean size, and 92% of the 1754 of a power of ten or more had the right sign. Within one oxidation state, the 2708 changes were off by 67% of their measured mean size, and 92% of the 1736 of a power of ten or more had the right sign. The check of ωB97M-V, whose marks were 2 powers of ten, 50% and 85%, was missed."], "members": [{"member": "citrate, as C₆H₅O₇³⁻", "note": "[Cu(H₂O)₆]²⁺ + C₆H₅O₇³⁻ ⇌ [Cu(C₆H₅O₇)(H₂O)₃]⁻ + 3 H₂O.", "ωB97M-V": 13.0, "PBE0-D3(BJ)": 15.9, "r²SCAN-D4": 15.4}, {"member": "nitrilotriacetate, as C₆H₆NO₆³⁻", "note": "[Cu(H₂O)₆]²⁺ + C₆H₆NO₆³⁻ ⇌ [Cu(C₆H₆NO₆)(H₂O)₂]⁻ + 4 H₂O.", "ωB97M-V": 20.4, "PBE0-D3(BJ)": 23.3, "r²SCAN-D4": 23.7}], "agreement": {"margin": 0.5, "all methods": {"on_each_member's_sign": {"agree": 2, "disagree": 0}, "on_each_pair's_order": {"agree": 1, "disagree": 0}}, "PBE0-D3(BJ) against ωB97M-V": {"on_each_member's_sign": {"agree": 2, "disagree": 0}, "on_each_pair's_order": {"agree": 1, "disagree": 0}, "mean_difference": 2.9, "mean_absolute_difference_as_percent_of_the_mean_size": 17.4, "mean_absolute_difference_in_changes_between_members_as_percent_of_their_mean_size": 0.0}, "r²SCAN-D4 against ωB97M-V": {"on_each_member's_sign": {"agree": 2, "disagree": 0}, "on_each_pair's_order": {"agree": 1, "disagree": 0}, "mean_difference": 2.85, "mean_absolute_difference_as_percent_of_the_mean_size": 17.1, "mean_absolute_difference_in_changes_between_members_as_percent_of_their_mean_size": 12.2}}}, {"quantity": "log₁₀ K of binding, with no outer waters", "methods_and_checks": ["Single points in def2-TZVPD and SMD water, with any CCSD(T) in a local approximation (DLPNO) and near its basis limit, on B3LYP-D4's structures and vibrations of the lowest forms that a learned potential proposed, at 25 °C. Each species' form was chosen by ωB97M-V, allowing for outer waters, and so needn't be its lowest without them, or in another method. Against 553 binding constants that were measured, or follow from measured constants, ωB97M-V's values with no outer waters were 9.3 powers of ten off on average (185% of their mean size), with a mean error of +9.3. The other methods' average misses were: PBE0-D3(BJ) 10.0, r²SCAN-D4 10.1, LC-ωPBE-D3(BJ) 10.4, CCSD(T) 9.1 (on 188). Between like-charged cases that differ only in the ion or the ligand, the 2741 changes were off by 121% of their measured mean size, and 93% of the 1754 of a power of ten or more had the right sign. Within one oxidation state, the 2708 changes were off by 120% of their measured mean size, and 93% of the 1736 of a power of ten or more had the right sign. The check of ωB97M-V, whose marks were 2 powers of ten, 50% and 85%, was missed."], "members": [{"member": "citrate, as C₆H₅O₇³⁻", "note": "[Cu(H₂O)₆]²⁺ + C₆H₅O₇³⁻ ⇌ [Cu(C₆H₅O₇)(H₂O)₃]⁻ + 3 H₂O.", "ωB97M-V": 22.1, "PBE0-D3(BJ)": 23.2, "r²SCAN-D4": 24.2, "LC-ωPBE-D3(BJ)": 24.1}, {"member": "nitrilotriacetate, as C₆H₆NO₆³⁻", "note": "[Cu(H₂O)₆]²⁺ + C₆H₆NO₆³⁻ ⇌ [Cu(C₆H₆NO₆)(H₂O)₂]⁻ + 4 H₂O.", "ωB97M-V": 34.5, "PBE0-D3(BJ)": 35.8, "r²SCAN-D4": 36.5, "LC-ωPBE-D3(BJ)": 38.3}], "agreement": {"margin": 0.5, "all methods": {"on_each_member's_sign": {"agree": 2, "disagree": 0}, "on_each_pair's_order": {"agree": 1, "disagree": 0}}, "PBE0-D3(BJ) against ωB97M-V": {"on_each_member's_sign": {"agree": 2, "disagree": 0}, "on_each_pair's_order": {"agree": 1, "disagree": 0}, "mean_difference": 1.2, "mean_absolute_difference_as_percent_of_the_mean_size": 4.2, "mean_absolute_difference_in_changes_between_members_as_percent_of_their_mean_size": 1.6}, "r²SCAN-D4 against ωB97M-V": {"on_each_member's_sign": {"agree": 2, "disagree": 0}, "on_each_pair's_order": {"agree": 1, "disagree": 0}, "mean_difference": 2.05, "mean_absolute_difference_as_percent_of_the_mean_size": 7.2, "mean_absolute_difference_in_changes_between_members_as_percent_of_their_mean_size": 0.8}, "LC-ωPBE-D3(BJ) against ωB97M-V": {"on_each_member's_sign": {"agree": 2, "disagree": 0}, "on_each_pair's_order": {"agree": 1, "disagree": 0}, "mean_difference": 2.9, "mean_absolute_difference_as_percent_of_the_mean_size": 10.2, "mean_absolute_difference_in_changes_between_members_as_percent_of_their_mean_size": 14.5}}}, {"quantity": "the product's shortest bond from the centre to that ligand, in Å", "methods_and_checks": ["B3LYP-D4 in C-PCM water, with no outer waters. Each species' form was chosen by ωB97M-V, allowing for outer waters, and so needn't be its lowest without them, or in another method."], "members": [{"member": "citrate, as C₆H₅O₇³⁻", "note": "In [Cu(C₆H₅O₇)(H₂O)₃]⁻.", "B3LYP-D4": 1.968}, {"member": "nitrilotriacetate, as C₆H₆NO₆³⁻", "note": "In [Cu(C₆H₆NO₆)(H₂O)₂]⁻.", "B3LYP-D4": 1.982}]}]}